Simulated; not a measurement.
{"reaction": "AgCl(py) → AgCl + pyridine", "what": "Loss of py from chloro(pyridine)silver as a neutral molecule, in the gas", "ligands": {"py": "pyridine"}, "about": "Each species is calculated as one uncharged molecule in vacuum, in its lowest form found, whatever its form in a real solid, liquid or vapour. Molecules are chosen to fill series, and some have never been made.", "series": ["Loss of py from MCl(py) as a neutral molecule, in the gas", "Loss of L from AgClL as a neutral molecule, in the gas"], "method": {"program": "The DFT code, in Gaussian basis sets, with all electrons and scalar relativity (X2C).", "structures": "Shapes, conformers and spins were searched with the learned potential OrbMol-v2. The lowest few of each spin were then relaxed in PBE0-D3(BJ), which also gave the harmonic vibrations. That used x2c-TZVPPall on C and H, and the energies' basis on other atoms.", "energies": "Single points on those structures, each with a search for lower electronic states, in x2c-TZVPPall (quadruple zeta from K on) with added diffuse functions, and with no counterpoise correction. Open shells are unrestricted, and so is a singlet where that lowers it. Each species has the spin that is lowest in ωB97M-V, which is the main method. ωB97M(2) is a double hybrid. Its second-order term can fail badly for a partly filled d shell, above all in the first row.", "CCSD(T)": "On restricted Hartree–Fock orbitals, in x2c-TZVPPall, plus MP2's change on going to x2c-QZVPPall with added diffuse functions. Hf to Hg instead have cc-pwCVTZ-PP and cc-pwCVQZ-PP, with core potentials. The valence is correlated, with any shells just under it, and the rest is frozen. It isn't extrapolated to a complete basis.", "thermal_terms": "An ideal gas at 1 bar, of rigid rotors with PBE0-D3(BJ)'s unscaled harmonic vibrations. The entropy of modes under about 100 cm⁻¹ is damped by Grimme's formula. Only one conformer counts, so entropies and free energies of floppy molecules are rough. All the methods share these terms, and the spin–orbit shift.", "charges_and_bond_orders": "Intrinsic charges and spin populations come from the DFT code's own form of intrinsic atomic orbitals, and bond orders are Wiberg–Mayer indices in similar orbitals.", "spin_orbit_coupling": "Its shift is that of self-consistent two-component PBE0, in a triple-zeta basis with spin–orbit core potentials on heavy atoms. A light degenerate radical has its first-order lowering instead, and a free F, Cl or Br atom has its hydride's shift plus that lowering (an atom's from the DFT code's built-in PBE atom)."}, "check_against_measurements": "This reaction counts as unchecked, as the check had too few cases like it. On 25 measured binding enthalpies of neutral ligands (mostly CO on transition metals, and amines and ethers on group 13), ωB97M-V is off by a mean of 13 kJ/mol (12%), and misses the marks that were set beforehand.", "check_of_the_search": "Of 139 random reactions that were searched again, with 2.5 times the effort and other random starts, 0 of 263 species and 2 of 32 saddles came out over 4 kJ/mol lower. The largest fall in a barrier was 41 kJ/mol (13%). The reaction enthalpies moved by a mean of 0.1 kJ/mol (0.04%). That leaves out 1 whose repeat hadn't ended.", "products_less_reactants": {"enthalpy_at_298_K_kJ_per_mol": {"ωB97M-V": 123.9, "PBE0-D3(BJ)": 131.2, "r²SCAN-D4": 144.4, "ωB97M(2)": 138.8, "CCSD(T)": 140.3}, "agreement": "The 5 values agree on its sign. They span 20 kJ/mol, or 17% of ωB97M-V's.", "its_parts_kJ_per_mol": {"ωB97M-V electronic energy": 129.4, "spin–orbit shift": 0.4, "PBE0-D3(BJ) zero-point energy": -5.4, "heating to 298 K": -0.5}, "PBE0-D3(BJ)_entropy_at_298_K_J_per_mol_K": 148, "ωB97M-V_Gibbs_energy_at_1_bar_kJ_per_mol": {"298 K": 80, "500 K": 48, "700 K": 17}, "D3(BJ)_dispersion's_part_of_PBE0's_value_kJ_per_mol": 8.9}, "the_broken_bond_in_PBE0-D3(BJ)": {"ligand": "py", "distances_Å": {"Ag–N": 2.133}, "bond_order": 0.29, "relaxed_force_constant_N_per_m": 122, "ligand's_intrinsic_charge_e": 0.15, "ligand's_Bader_charge_e": 0.15, "electronic_energy_to_part_the_unrelaxed_fragments_kJ_per_mol": 138, "their_relaxation_afterwards_kJ_per_mol": {"the rest": 0, "the ligand": -1}}, "ceilings_on_the_rate": {"method": "A rough ceiling, as no path was searched: the equilibrium constant, times the rate at which the two products would rejoin if every collision of hard spheres 5 Å across did so, and at most kT/h. A barrier to rejoining, a change of spin or the need to line up makes the real rate lower, perhaps by powers of ten. It's the forward rate alone, in the high-pressure limit, so a small molecule at a reactor's pressure can be far slower, and a surface far faster. The rates aren't checked against measurements, and an error of 10 kJ/mol changes one 8-fold at 300 °C. The methods share their entropies, whose error can be tenfold too, and isn't in the spread.", "200 °C": {"log10_of_the_rate_per_s": {"ωB97M-V": 4.0, "PBE0-D3(BJ)": 3.2, "r²SCAN-D4": 1.7, "ωB97M(2)": 2.3, "CCSD(T)": 2.1}, "spread_across_methods_in_powers_of_ten": 2.3, "in_ωB97M-V": {"set_by": "the products' parting", "ΔH_kJ_per_mol": 122, "log10_of_the_prefactor_of_exp(−ΔH/RT)_per_s": 17.4}}, "300 °C": {"log10_of_the_rate_per_s": {"ωB97M-V": 6.4, "PBE0-D3(BJ)": 5.7, "r²SCAN-D4": 4.5, "ωB97M(2)": 5.0, "CCSD(T)": 4.9}, "spread_across_methods_in_powers_of_ten": 1.9, "in_ωB97M-V": {"set_by": "the products' parting", "ΔH_kJ_per_mol": 121, "log10_of_the_prefactor_of_exp(−ΔH/RT)_per_s": 17.4}}, "400 °C": {"log10_of_the_rate_per_s": {"ωB97M-V": 8.0, "PBE0-D3(BJ)": 7.5, "r²SCAN-D4": 6.4, "ωB97M(2)": 6.9, "CCSD(T)": 6.8}, "spread_across_methods_in_powers_of_ten": 1.6, "in_ωB97M-V": {"set_by": "the products' parting", "ΔH_kJ_per_mol": 120, "log10_of_the_prefactor_of_exp(−ΔH/RT)_per_s": 17.3}}}, "species": [{"species": "AgCl(py)", "name": "chloro(pyridine)silver", "formula": "C5H5AgClN", "spin": "singlet", "starts_relaxed": {"by the learned potential": 40, "by DFT, until clearly higher": 1}, "in_PBE0-D3(BJ)": {"bonds_to_the_centre": [{"ligand": "Cl", "count": 1, "distances_Å": {"Ag–Cl": 2.271}, "bond_order": 0.55, "relaxed_force_constant_N_per_m": 184, "ligand's_intrinsic_charge_e": -0.67}, {"ligand": "py", "count": 1, "distances_Å": {"Ag–N": 2.133}, "bond_order": 0.29, "relaxed_force_constant_N_per_m": 122, "ligand's_intrinsic_charge_e": 0.15}], "angles_degrees": {"Cl–Ag–N": [180]}, "centre's_charge_e": {"intrinsic": 0.52, "Bader": 0.47}, "dipole_moment_D": 11.28, "highest_filled_level_eV": -6.67, "orbital_gap_eV": 4.39, "zero_point_energy_kJ_per_mol": 241.6, "entropy_at_298_K_J_per_mol_K": 380, "strongest_harmonic_infrared_bands_[cm⁻¹,km/mol]": [[353, 32], [718, 56], [777, 18], [1493, 36], [1673, 24]], "atoms_Å": "Ag 0.000 0.000 0.000; Cl -1.617 1.468 -0.623; C 2.727 -0.940 0.962; C 3.742 -1.796 1.347; C 3.502 -3.159 1.347; C 2.253 -3.614 0.958; C 1.293 -2.692 0.587; N 1.521 -1.375 0.586; H 2.876 0.132 0.949; H 4.701 -1.391 1.642; H 4.275 -3.856 1.644; H 2.017 -4.669 0.941; H 0.305 -3.008 0.278"}}, {"species": "AgCl", "name": "silver monochloride", "formula": "AgCl", "spin": "singlet", "spins_tried": ["singlet", "triplet"], "starts_relaxed": {"by the learned potential": 14, "by DFT, until clearly higher": 2}, "in_PBE0-D3(BJ)": {"bonds_to_the_centre": [{"ligand": "Cl", "count": 1, "distances_Å": {"Ag–Cl": 2.289}, "bond_order": 0.68, "relaxed_force_constant_N_per_m": 175, "ligand's_intrinsic_charge_e": -0.62}], "centre's_charge_e": {"intrinsic": 0.62, "Bader": 0.56}, "dipole_moment_D": 5.67, "highest_filled_level_eV": -7.58, "orbital_gap_eV": 4.43, "zero_point_energy_kJ_per_mol": 2.0, "entropy_at_298_K_J_per_mol_K": 246, "strongest_harmonic_infrared_bands_[cm⁻¹,km/mol]": [[333, 19]], "atoms_Å": "Ag 0.000 0.000 0.000; Cl 0.054 0.846 2.126"}}, {"species": "pyridine", "name": "pyridine", "formula": "C5H5N", "smiles": "c1ccncc1", "spin": "singlet"}], "run_times": ["search over shapes, conformers and spins, with the learned potential OrbMol-v2, 3 runs (2 to 13 atoms): 12 to 55 s each on 4 vCPUs (AMD EPYC).", "PBE0-D3(BJ) relaxations and vibrations, in the DFT code (13 atoms): 119 s on 8 vCPUs (AMD EPYC).", "single points in four functionals, with PBE0's charges and bond orders, in the DFT code (13 atoms): 163 s on 8 vCPUs (AMD EPYC).", "PBE0-D3(BJ) relaxations and vibrations, in the DFT code, 2 runs (2 to 11 atoms): 23 to 98 s each on 4 vCPUs (AMD EPYC).", "single points in four functionals, with PBE0's charges and bond orders, in the DFT code, 2 runs (2 to 11 atoms): 43 to 44 s each on 4 vCPUs (AMD EPYC).", "PBE0 single points without and with spin–orbit coupling, in the DFT code, 3 runs (2 to 13 atoms): 5 to 20 s each on 4 vCPUs (AMD EPYC).", "CCSD(T) in a triple-zeta basis, and MP2 in a quadruple-zeta one, in the DFT code, 2 runs (11 to 13 atoms): 17 to 283 s each on 16 vCPUs (AMD EPYC).", "CCSD(T) in a triple-zeta basis, and MP2 in a quadruple-zeta one, in the DFT code (2 atoms): 10 s on 4 vCPUs (AMD EPYC).", "PBE0-D3(BJ) single points of the two unrelaxed fragments, in the DFT code (2 atoms): 6 s on 4 vCPUs (AMD EPYC)."]}